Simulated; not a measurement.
{"formula": "Ba6Co11Ga2O26", "space_group": "P-3m1", "property": "Bader charges", "method": {"name": "r²SCAN+U (U = 2.3 eV on Co), with Bader's analysis of the density", "program": "our DFT code", "known_error": "In our tests on over 100 crystals, our DFT code's and VASP's mean charges of an element differed by 0.01 e in the median, and by about 0.3 e at most, in perchlorates, where our DFT code's match a calculation with all the electrons."}, "notes": ["Sites are numbered by element in the order of the structure's list, and are given only where an element's atoms differ by 0.05 e or more.", "A Bader charge is not an oxidation state: in a salt it's usually smaller, and in an alloy it also counts how the atoms share the space.", "Our own script averages the atoms' charges, and gives any maximum of the density on a bond between two like atoms of a non-metal or metalloid to those atoms.", "The remaining notes are on the crystal's structure and ground state.", "In our tests on oxides, the gap in r²SCAN with a U missed measured ones by 0.5 eV on average, and was about as often too wide as too narrow.", "r²SCAN+U can choose the wrong magnetic order, or give one to a crystal that really has none."], "caution": "Some of these results are doubtful; see the notes after them.", "structure": {"cell": {"a": 5.673, "c": 18.948}, "sites": [["Ba", "2c", 0, 0, 0.1933], ["Ba", "2d", "1/3", "2/3", 0.331], ["Ba", "2d", "1/3", "2/3", 0.5533], ["Co", "1a", 0, 0, 0], ["Co", "1b", 0, 0, 0.5], ["Co", "2c", 0, 0, 0.3714], ["Co", "2d", "1/3", "2/3", 0.7302], ["Co", "2d", "1/3", "2/3", 0.878], ["Co", "3e", 0.5, 0, 0], ["Ga", "2d", "1/3", "2/3", 0.15], ["O", "2d", "1/3", "2/3", 0.0518], ["O", "6i", 0.1478, 0.8522, 0.4349], ["O", "6i", 0.1617, 0.8383, 0.6866], ["O", "6i", 0.1807, 0.8193, 0.9433], ["O", "6i", 0.4903, 0.5097, 0.8163]], "relaxed_in": "r²SCAN+U (U = 2.3 eV on Co)", "starting_structure": "a calculated one from the Alexandria database"}, "values": {"mean_charges_e": null}, "ground_state": {"method": "r²SCAN+U", "program": "our DFT code", "energy_above_hull_meV_per_atom": 18, "magnetic_order": "ferrimagnetic", "kind_of_order_is_decided_in_this_method": false}, "notes_on_the_results": {"notes": ["A run for this analysis departs from the ground state's: the energy differs by over 25 meV per atom and a moment differs by 1.75 μB. So one of the two isn't converged, or they are in different states. For that reason its figures, which follow, don't count as the crystal's values.", "Bader charges, in e, as each element's mean: Ba +1.61, Co +1.53, Ga +1.88 and O −1.16.", "Where an element's atoms differ, their charges by site are: Co1 +1.37, Co2 +1.51, Co3 +1.53, Co4 +1.66, Co5 +1.54, Co6 +1.49, O1 −1.12, O2 −1.11, O3 −1.19, O4 −1.10 and O5 −1.26.", "The atoms' regions have mean volumes, in Å³, of: Ba 21.6, Co 7.4, Ga 8.6 and O 11.5.", "The remaining notes are on the crystal's structure and ground state.", "The magnetic order is undecided, since the lowest states are too close to rank with confidence."]}, "run_times": {"this_property": ["Our DFT code, r²SCAN+U single point with Bader charges (45 atoms, 98 k-points, spin-polarised): 12 min on 32 vCPUs (Intel Xeon)."]}}